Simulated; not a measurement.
{"formula": "RbMgAsS3", "space_group": "P2_1/m", "property": "refractive index and optical absorption", "method": {"name": "r²SCAN+rVV10 by independent particles, moved to HSE06's gap, without excitons, local fields, phonons or spin–orbit coupling", "program": "dft", "known_error": "In our tests on 54 crystals with direct gaps over 1.2 eV, it missed the refractive index measured below the gap by 3% on average, while Abbe numbers were about a quarter too high, and absorption near the edge was often only half the measured."}, "notes": ["Local fields would lower the index and the absorption most for light polarised perpendicular to its layers. In our tests on four layered semiconductors, that index less the one within the layers was 0.2 to 0.6 too high, so a large birefringence may be half the real one, and a small one many times too small or of the wrong sign.", "The onsets share the error of HSE06's gap. In our tests on 150 semiconductors to which it gave 1 to 4 eV, HSE06 missed the measured gap by 0.3 eV on average, and was up to about 1 eV too narrow in ionic ones.", "Coordinates of k are in the reciprocal axes of the conventional cell.", "The remaining notes are on the crystal's structure and ground state.", "The gap in r²SCAN+rVV10 is typically 20 to 30% too narrow, by our tests."], "structure": {"cell": {"a": 8.766, "b": 3.918, "c": 9.73, "beta": 109.34}, "sites": [["Rb", "2e", 0.2128, 0.25, 0.2436], ["As", "2e", 0.6639, 0.25, 0.1086], ["Mg", "2e", 0.1041, 0.25, 0.6151], ["S", "2e", 0.1419, 0.25, 0.8784], ["S", "2e", 0.5453, 0.25, 0.867], ["S", "2e", 0.807, 0.25, 0.4809]], "relaxed_in": "r²SCAN+rVV10", "starting_structure": "a guess, made by putting other elements into a known structure and scaling its cell"}, "values": {"refractive_index_at_long_wavelengths": 2.49, "electronic_permittivity": 6.19, "refractive_index_at_589_nm": 2.8, "refractive_index_at_589_nm_by_polarisation": {"along c": 2.31, "perpendicular to the bc plane": 2.83, "along b": 3.19}, "birefringence_at_long_wavelengths": 0.541, "birefringence_at_589_nm": 0.877, "abbe_number": null, "onset_of_direct_absorption_at_1_per_μm_eV": 2.43, "onset_above_band_gap_eV": 0.43, "onset_of_direct_absorption_at_10_per_μm_eV": 2.84, "direct_absorption_at_589_nm_per_μm": 0, "efficiency_of_an_ideal_solar_cell_0.5_μm_thick_by_direct_absorption_percent": 10.7}, "ground_state": {"method": "r²SCAN+rVV10", "program": "dft", "energy_above_hull_meV_per_atom": 114, "magnetic_order": "none"}, "notes_on_the_results": {"notes": ["Every transition is moved up by 0.50 eV, which makes the least direct gap 2.42 eV, as in HSE06. The band gap in HSE06 is 2.00 eV, and without phonons nothing is absorbed between the two.", "The transition across r²SCAN+rVV10's least direct gap, at the zone-boundary point k = (0.5, 0, 0), is weak: its Kane energy 2|p|²/m is 0.98 eV, as a mean over polarisations. The first transition at that point whose mean Kane energy is 1 eV or more lies 0.68 eV higher.", "Some polarisation reaches 1 per μm at 2.42 eV, and at 3.04 eV all of them do, a spread of 0.63 eV. The first polarisation lies nearly perpendicular to the bc plane and the last along c, 87° apart.", "Up to 9 eV, the mean ε₂, smoothed by 0.1 eV, has 5 peaks, of which the lowest in energy and the most prominent are 7.1 at 3.1 eV, 8.8 at 4.3 eV, 5.2 at 6.0 eV and 5.8 at 8.2 eV.", "The mean index rises by 0.4115 from 656 to 486 nm, for an Abbe number of 4.4, which doesn't count, since the crystal absorbs at or near those wavelengths.", "Sunlight (AM1.5G) offers 14.5 mA/cm² above the band gap of 2.00 eV, of which a film 500 nm thick on a mirror, with no reflection at its front, absorbs 6.9 by direct transitions. With only the radiative loss of a perfect absorber with that gap, a film's efficiency would be 10.7%. With so indirect a gap a real film also absorbs with a phonon's help, as silicon does, and could be far more efficient."]}, "run_times": {"this_property": ["HSE06 single point with band energies (12 atoms, 48 k-points, bands at 5 k-points): 60 s on 16 vCPUs (Intel Xeon).", "r²SCAN+rVV10 single point with independent-particle optics (12 atoms, 60 k-points, 30-point k-mesh for the optics, 110 bands, k·p interpolation between the k-points): 2.0 min on 4 vCPUs (Intel Xeon).", "r²SCAN+rVV10 single point with independent-particle optics (12 atoms, 60 k-points, 1 k-point for the optics, 22 empty bands): 41 s on 4 vCPUs (Intel Xeon).", "Together these used 27 vCPU-minutes."]}}